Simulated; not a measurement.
{"formula": "KPtO2", "space_group": "Cmcm", "property": "a calculation that gave no result", "of": {"calculation": "a fit to the energies of spin orders", "settings": {"transition": "Néel"}}, "method": {"name": "a fit to the energies of spin orders, for the crystal as relaxed in r²SCAN", "program": "The DFT code for the ground state"}, "notes": ["The remaining notes are on the crystal's structure and ground state.", "r²SCAN can choose the wrong magnetic order, or give one to a crystal that really has none."], "caution": "The crystal's structure or ground state is in some doubt; see the notes after the results.", "structure": {"cell": {"a": 4.392, "b": 11.633, "c": 6.045}, "sites": [["K", "4c", 0, 0.2027, 0.25], ["Pt", "4c", 0, 0.4971, 0.25], ["O", "8f", 0, 0.3915, 0.5054]], "relaxed_in": "r²SCAN", "starting_structure": "a calculated one from the Alexandria database"}, "ground_state": {"method": "r²SCAN", "program": "dft", "energy_above_hull_meV_per_atom": 31, "magnetic_order": "antiferromagnetic"}, "notes_on_the_results": {"notes": ["The calculation in r²SCAN gave no ordering temperature. The couplings were to be fitted to the energies of collinear orders. 17 runs were made, in cells of up to 32 atoms, of which 5 are left out, for moments that changed their sizes or directions. The k-meshes have 30 to 120 points. The order's distortion, which is averaged out of the structure, is left out of these runs too. It lowers the calculated order, so the model can understate that order's stability and its ordering temperature. That leaves too few to fix the couplings, so there are no values. Spins that turn over or change size with their order don't follow a Heisenberg model.", "The remaining notes are on the crystal's structure and ground state.", "In its magnetic order, a distortion strains the crystal by up to 0.6%, which is averaged out in the structure that is given.", "Where a spin is spread over several atoms, as here, the gap in r²SCAN was typically about half of HSE06's in our tests."]}, "run_times": {"this_calculation": ["r²SCAN single point, 11 runs (spin-polarised): from 7 s (16 atoms, 60 k-points) to 21 s (32 atoms, 30 k-points) on 16 vCPUs, summing to 2.8 min.", "r²SCAN single point, 9 runs (spin-polarised): from 20 s (8 atoms, 120 k-points) to 38 s (16 atoms, 60 k-points) on 4 vCPUs (Intel Xeon), summing to 4.3 min.", "Together these used 62 vCPU-minutes."]}}